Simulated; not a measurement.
{"formula": "Yb", "space_group": "P6_3/mmc", "property": "relaxed structure and formation energy", "method": {"name": "r²SCAN", "program": "dft", "known_error": "On elements in our tests, it missed measured volumes by 1.5% on average."}, "notes": ["A learned potential took the relaxation's first steps, and DFT finished it. No distortion of lower symmetry was looked for, except any that an order of spins or orbitals brings, so the crystal may be unstable against one.", "The hull is built from a list of measured and predicted phases of these elements, in the same method. Most of those were relaxed by a learned potential and then loosely by DFT, which in a few left the potential's cell as it was.", "The states at the Fermi level are averaged over about 0.1 eV.", "The formation energy is relative to fcc Yb.", "A real form can lie above another if it is made at high pressure or temperature. DFT can also misrank two forms, as r²SCAN puts rutile above anatase, and hcp Co above bcc.", "r²SCAN binds trivalent Yb too weakly, by about 0.6 eV for each Yb atom beyond its usual error, and divalent YbCl₂ by 0.4, in our tests against measurement. It also puts Yb's filled 4f levels too high, which narrows the gap of a compound of divalent Yb or closes it."], "caution": "Some of these results are doubtful; see the notes after them.", "values": {"formation_energy_eV_per_atom": 0.005, "energy_above_hull_meV_per_atom": 28, "cohesive_energy_eV_per_atom": 2.02, "band_gap_eV": 0.0, "states_at_fermi_level_per_eV_per_atom": 1.11, "unenhanced_sommerfeld_coefficient_mJ_per_K2_per_mol_of_atoms": 2.62, "density_g_per_cm3": 8.23, "volume_Å3_per_atom": 34.92, "magnetic_order": "none", "formation_energy_with_spin_orbit_eV_per_atom": 0.0, "band_gap_with_spin_orbit_eV": 0.0, "states_at_fermi_level_with_spin_orbit_per_eV_per_atom": null, "dimensions_of_bonding": 3, "is_polar": false, "nearest_neighbours_Å": {"Yb–Yb": 3.66}, "neighbours": {"Yb": "12 Yb (6 at 3.66 and 6 at 3.68 Å) [anticuboctahedron]"}}, "measured": ["Measured at an unlisted temperature: a = 3.880 Å and c = 6.386 Å (Physica Status Solidi, Sectio A: Applied Research 8, 233, 1971; COD 1540221). The relaxed volume is 16.1% smaller.", "Measured on Yb (Fm-3m): Sommerfeld coefficient 2.89 mJ/(K²·mol of atoms).", "Measured on Yb (Fm-3m): Sommerfeld coefficient 2.9 mJ/(K²·mol of atoms).", "Measured on Yb (phase not stated): Sommerfeld coefficient 2.9 mJ/(K²·mol of atoms) (0.4 to 4 K, low-temperature calorimetry).", "Measured on Yb (Fm-3m): band gap 0 eV (a metal, no gap).", "Measured on Yb (phase not stated): band gap 0 eV (a metal, no gap).", "Measured on Yb (Fm-3m): cohesive energy 152.1 kJ/mol (enthalpy of atomisation).", "Measured on Yb (Fm-3m): cohesive energy 152.1 kJ/mol.", "Measured on Yb (fcc, Fm-3m): cohesive energy 38.2 kcal/mol, or 1.66 eV per atom (heat of sublimation).", "Measured on Yb (Fm-3m): density 6.97 g/cm³.", "Measured on Yb (fcc, Fm-3m): density 6.972 g/cm³.", "Measured on Yb (α): density 6.959 g/cm³ (298 K).", "Measured on Yb (Fm-3m): volume 41.28 Å³/atom (diffraction)."], "structure": {"cell": {"a": 3.657, "c": 6.03}, "sites": [["Yb", "2c", "1/3", "2/3", 0.25]], "relaxed_in": "r²SCAN", "before_relaxation": {"source": "a measured one from the Crystallography Open Database", "space_group": "P6_3/mmc", "cell": {"a": 3.88, "c": 6.386}, "sites": [["Yb", "2c", "1/3", "2/3", 0.25]]}}, "notes_on_the_results": {"notes": ["The values with spin–orbit coupling rest on a further run, with no atom moved. All the others leave it out. The states vary steeply with energy near the Fermi level, so their average can be far from the density at that level itself.", "In a separate calculation of its elastic constants at 0 K, a strain lowered the structure's energy, so it came out mechanically unstable. These values are for it undistorted.", "Its volume ends 16% smaller than in the measured structure from which it began, which is beyond the usual error.", "The crystal lies 28 meV per atom above another structure of this formula, one from the Materials Project in space group Im-3m. That structure has a formation energy of −0.024 eV per atom and 33.4 Å³ per atom, and is listed with 1 atom in its primitive cell. On its own mesh of k-points, that structure's gap is zero in r²SCAN. The Materials Project or the COD lists a sample in that space group.", "The relaxed crystal is itself among the listed phases, one from the Materials Project, and the Materials Project or the COD lists a sample in its space group.", "No lower state came from starting with parallel spins."]}, "run_times": {"relaxation_and_ground_state": ["r²SCAN single point, 3 runs (2 atoms): from 8 s (1,008 k-points, light settings) to 94 s (144 k-points, spin-polarised) on 4 vCPUs (AMD EPYC), summing to 2.3 min.", "r²SCAN relaxation, 3 runs (2 atoms): from 36 s (1,764 k-points, 4 steps) to 5.0 min (1,176 k-points, spin-polarised, 9 steps) on 4 vCPUs (AMD EPYC), summing to 6.6 min.", "r²SCAN single point with band energies (2 atoms, 847 k-points, bands at 236 k-points): 14 s on 4 vCPUs (AMD EPYC).", "r²SCAN single point with density of states (2 atoms, 2,560 k-points): 19 s on 4 vCPUs (AMD EPYC).", "r²SCAN+SOC single point with density of states (2 atoms, 2,560 k-points): 37 s on 16 vCPUs (AMD EPYC).", "Together these used 48 vCPU-minutes."]}}